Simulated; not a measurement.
{"formula": "MnN", "space_group": "P6_3/mmc", "property": "Bader charges", "method": {"name": "r²SCAN, with Bader's analysis of the density", "program": "our DFT code", "known_error": "In our tests on over 100 crystals, our DFT code's and VASP's mean charges of an element differed by 0.01 e in the median, and by about 0.3 e at most, in perchlorates, where our DFT code's match a calculation with all the electrons."}, "notes": ["A Bader charge is not an oxidation state: in a salt it's usually smaller, and in an alloy it also counts how the atoms share the space.", "Our own script averages the atoms' charges, and gives any maximum of the density on a bond between two like atoms of a non-metal or metalloid to those atoms.", "Electrons between the atoms, as in an electride, count as an atom's unless the density has a maximum there.", "The remaining notes are on the crystal's structure and ground state.", "r²SCAN can give a metal moments that are too large, or that the real one lacks, and can choose the wrong order.", "r²SCAN's large moments on Mn made several metals' volumes over 5% too large in our tests."], "structure": {"cell": {"a": 3.511, "c": 4.021}, "sites": [["Mn", "2c", "1/3", "2/3", 0.25], ["N", "2d", "1/3", "2/3", 0.75]], "relaxed_in": "r²SCAN", "starting_structure": "a calculated one from the Alexandria database"}, "values": {"mean_charges_e": {"Mn": 1.51, "N": -1.51}, "mean_basin_volumes_Å3": {"Mn": 9.0, "N": 12.4}}, "ground_state": {"method": "r²SCAN", "program": "our DFT code", "energy_above_hull_meV_per_atom": 11, "magnetic_order": "antiferromagnetic"}, "notes_on_the_results": {"notes": ["The remaining notes are on the crystal's structure and ground state.", "The crystal's relaxation began in space group Fddd with 8 atoms in the primitive cell, and ended within 0.03 Å of the higher symmetry of space group P6_3/mmc.", "The crystal lies 11 meV per atom above another structure of this formula, one from the Materials Project in space group Fm-3m."]}, "run_times": {"this_property": ["Our DFT code, r²SCAN single point with Bader charges (8 atoms, 1,260 k-points, spin-polarised): 5.5 min on 4 vCPUs (Intel Xeon)."]}}